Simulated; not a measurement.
{"formula": "ScNi2", "space_group": "Fd-3m", "property": "relaxed structure and ground state", "method": {"name": "PBE+D3", "program": "dft", "in_general": "The crystal is relaxed with density functional theory in a plane-wave PAW code, using PBE+D3, with spin. That is PBE, a GGA functional, with the D3(BJ) correction for dispersion forces. DFT starts from a learned potential's guess (PET-MAD or PET-OMat) where that lies near the starting structure, and from the starting structure too where the guess goes far. A few collinear magnetic orders are tried wherever a moment survives, and the relaxation keeps the starting symmetry unless such an order lowers it. All this is at 0 K, for perfectly ordered crystals, without zero-point energy, spin–orbit coupling or a Hubbard U."}, "structure": {"origin_choice": 2, "cell": {"a": 6.824}, "sites": [["Sc", "8a", 0.125, 0.125, 0.125], ["Ni", "16d", 0.5, 0.5, 0.5]], "relaxed_in": "PBE+D3", "starting_structure": "a measured one from the Crystallography Open Database", "before_relaxation": {"space_group": "Fd-3m", "origin_choice": 2, "cell": {"a": 6.906}, "sites": [["Sc", "8a", 0.125, 0.125, 0.125], ["Ni", "16d", 0.5, 0.5, 0.5]]}}, "values": {"volume_Å3_per_atom": 13.24, "density_g_per_cm3": 6.79, "formation_energy_eV_per_atom": -0.553, "band_gap_eV": 0.0, "magnetic_order": "none"}, "measured": ["Measured at an unlisted temperature: a = 6.906 Å (Izvestiya Akademii Nauk SSSR, Metally, page 203, 1984; COD 1522484). The relaxed volume is 3.5% smaller."], "notes_on_the_results": {"notes": ["Relaxed ScNi₂: space group Fd-3m, 6 atoms in the primitive cell, 13.24 Å³ per atom, 6.79 g/cm³", "Neighbours: Sc has 12 Ni at 2.83 Å and 4 Sc at 2.95 Å. Ni has 6 Ni at 2.41 Å and 6 Sc at 2.83 Å [icosahedron].", "Formation energy: −0.553 eV per atom, from hcp Sc (space group P6_3/mmc) and ferromagnetic fcc Ni (space group Fm-3m).", "Magnetism: no moments. No lower state came from starting with parallel spins.", "Band gap (PBE+D3): none, so it is a metal. The density of states at the Fermi level, averaged over about 0.1 eV, is 0.65 per eV per atom."]}, "run_times": {"this_calculation": ["PBE+D3 single point, 5 runs (6 atoms): from 3 s (432 k-points, light settings) to 4 s (432 k-points, spin-polarised, light settings) on 4 vCPUs (AMD EPYC), summing to 19 s.", "PBE+D3 relaxation (6 atoms, 8×8×8 k-mesh, 5 steps): 6 s on 4 vCPUs (AMD EPYC).", "PBE+D3 single point with band energies (6 atoms, 8×8×8 k-mesh, bands at 108 k-points): 5 s on 4 vCPUs (AMD EPYC).", "s-dftd3, D3 dispersion energies at several volumes (6 atoms): 2 s on 4 vCPUs (AMD EPYC).", "Together these used 2.1 vCPU-minutes."]}}